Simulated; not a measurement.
{"formula": "Ta2.25Nb0.75Sn", "space_group": "Pm-3n", "property": "random alloy", "of": {"alloy": "(Ta1-xNbx)3Sn", "x": 0.25}, "method": {"name": "r²SCAN on a special quasirandom cell of 64 atoms, at 0 K and without the entropy of mixing", "program": "The DFT code, and icet 4.0 for the arrangement", "known_error": "We have no test on such alloys, and in our tests on eight alloys of two metals, the mixing energy missed the measured or fitted one by 17 meV per atom on average, and by 48 in Cu–Au."}, "notes": ["The formation energy is relative to bcc Ta, bcc Nb and grey Sn.", "r²SCAN puts grey tin, the reference for Sn, about 0.1 eV per atom too far below white tin, the metal (against the real difference in Mehl et al., arXiv:2010.07168). So a metal's formation energy can be about 0.1 eV too high for each Sn atom, as our fit to measured intermetallics also finds, with a wide scatter. That changes its energy above the hull only where elemental Sn is a competing phase."], "structure": {"cell": {"a": 5.296}, "sites": [[{"Ta": 0.75, "Nb": 0.25}, "6c", 0.25, 0, 0.5], ["Sn", "2a", 0, 0, 0]], "relaxed_in": "r²SCAN", "starting_structure": "one between the relaxed Ta3Sn and Nb3Sn, both begun in the structure of Ta3Sn, which is a measured one from the Crystallography Open Database"}, "values": {"mixing_energy_meV_per_atom": -0.1, "interaction_parameter_eV_per_shared_site": -0.001, "formation_energy_eV_per_atom": -0.12, "net_spin_moment_μB_per_atom": 0.0, "density_g_per_cm3": 13.31, "volume_Å3_per_atom": 18.57, "volume_above_vegards_law_percent": 0.0}, "ground_state": {"method": "r²SCAN", "program": "dft", "energy_above_hull_meV_per_atom": 4}, "notes_on_the_results": {"notes": ["Among measured and predicted phases the hull is of Ta13Sn3 (Pmmm), Nb6Sn5 (Immm) and TaNb2Sn (P4_2/mmc), and lies 4 meV per atom below the end members in this structure, from which the mixing energy is taken.", "The mixing energy takes the end members on the cell's own k-points, and would be 0.2 meV per atom with them on their usual meshes. In our tests on small cells of metals, the k-points left errors of up to 4 meV per atom in the mixing energy.", "The cell's spins were started in the ferromagnetic order that was found for Nb3Sn. No other start was tried, so a lower state may exist, and a real alloy's spins may be disordered. The mixing energy is taken from each end member's own lowest state, which for Ta3Sn has no moments.", "The cell ended with next to no moment.", "The structure is the supercell's average, in Ta3Sn's symmetry, and the atoms lie up to 0.04 Å from its sites. A learned potential took the relaxation's first steps, and DFT finished it."]}, "run_times": {"this_property": ["r²SCAN single point, 8 runs: from 3 s (8 atoms, 256 k-points, light settings) to 27 s (16 atoms, 128 k-points, spin-polarised, light settings) on 4 vCPUs, summing to 92 s.", "r²SCAN single point (8 atoms, 256 k-points, spin-polarised, light settings): 3 s on one H100 GPU.", "r²SCAN single point, 2 runs (16 atoms, 128 k-points, spin-polarised, light settings): 7 to 11 s each on 16 vCPUs (Intel Xeon).", "r²SCAN relaxation (8 atoms, 256 k-points, 4 steps): 11 s on 4 vCPUs (Intel Xeon Platinum 8488C).", "r²SCAN single point with band energies, 2 runs (8 atoms, 500 k-points, bands at 68 k-points): 10 to 11 s each on 4 vCPUs.", "r²SCAN single point with density of states (8 atoms, 128 k-points, 1,024-point k-mesh for the density of states): 10 s on 4 vCPUs (Intel Xeon Platinum 8488C).", "r²SCAN+SOC single point with density of states (8 atoms, 128 k-points, 1,024-point k-mesh for the density of states): 16 s on 4 vCPUs (Intel Xeon 6975P-C).", "The learned potential PET-MAD, first guess at the structure, which DFT may not use (8 atoms): 7 s on 4 vCPUs (AMD EPYC).", "r²SCAN single point, 11 runs: from 4 s (8 atoms, 54 k-points, spin-polarised) to 83 s (8 atoms, 768 k-points, spin-polarised) on 4 vCPUs (AMD EPYC), summing to 3.5 min.", "r²SCAN single point, 2 runs: 4 s (16 atoms, 128 k-points, spin-polarised, light settings) and 7.5 min (64 atoms, 96 k-points) on 16 vCPUs.", "r²SCAN relaxation (8 atoms, 256 k-points, spin-polarised, 4 steps): 9 s on 4 vCPUs (AMD EPYC).", "r²SCAN relaxation, 2 runs (64 atoms, 45 k-points, spin-polarised): 9.4 min (4 steps) and 16 min (5 steps) on 16 vCPUs (Intel Xeon).", "r²SCAN single point with band energies, 2 runs (8 atoms, 686 k-points, bands at 68 k-points, spin-polarised): 12 to 14 s each on 16 vCPUs (Intel Xeon).", "The learned potential PET-OMat, relaxations of the shaken end members, with the choice of their supercell (64 atoms): 26 s on 4 vCPUs (AMD EPYC).", "icet and the learned potential PET-OMat, search for a special quasirandom structure, and its relaxation to start DFT from (64 atoms): 20 s on 4 vCPUs (AMD EPYC).", "Together these used 9.5 vCPU-hours and 3 s of an H100.", "Of these, the runs added for a random alloy's supercell (methods run: r²SCAN, a learned potential) used 9.4 vCPU-hours and 3 s of an H100.", "A calculation may also rest on runs that weren't added for it.", "Its runs, timed or not, include those on its pure end members."]}}